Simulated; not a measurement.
{"formula": "La5Sn3", "space_group": "P6_3/mcm", "property": "phonon spectrum", "method": {"name": "harmonic phonons by finite displacements in r²SCAN", "program": "The DFT code for the forces and phonopy 4.13 for the interpolation, with our own scripts for the force constants and sums", "known_error": "In our tests on crystals that r²SCAN makes magnetic metals, the highest optical frequency at Γ, without any longitudinal shift, was typically 4% from the measured one and at worst 19% (12 crystals), but it gave a stable ferromagnet (hcp Co) a large imaginary mode in two programs."}, "notes": ["The force constants are from frozen waves at 4 distinct wavevectors, on a superlattice that is at least 13 Å across.", "The electrons are smeared by 0.15 eV, which weakens any anomaly that comes from the Fermi surface.", "The sums over the modes are given whether or not the crystal survives to each temperature, and leave out anharmonicity, thermal expansion, the electrons' part and the spins' part.", "The k-points can move a metal's low modes far: in our tests a denser mesh raised one by half in one metal, and made a large imaginary one real in another.", "The spectrum is that of this magnetic state, and weak moments that the real metal lacks could hide an instability.", "An instability that the Fermi surface causes between the calculated wavevectors could be missed, as could a weak one to a uniform strain.", "The Debye temperature is that of a Debye spectrum with the same mean frequency, and can lie far from the usual one, which rests on the sound waves.", "The dispersion's lines are in the reciprocal axes of the conventional cell, and run from Γ up to the wave that doubles the primitive cell. A point with * is interpolated, which is least sure for the lowest branches, and can make a real mode imaginary.", "The values leave out spin–orbit coupling.", "The remaining notes are on the crystal's structure and ground state.", "r²SCAN can give a metal moments that are too large, or that the real one lacks, and can choose the wrong order."], "caution": "Some of these results are doubtful; see the notes after them.", "values": {"has_imaginary_modes": false, "highest_frequency_cm-1": 139, "optical_frequencies_at_gamma_cm-1": [41, 41, 54, 54, 55, 55, 59, 59, 61, 66, 66, 67, 68, 70, 75, 75, 75, 75, 76, 77, 78, 84, 87, 87, 89, 92, 92, 94, 94, 100, 100, 100, 100, 115, 117, 117, 120, 122, 122, 134, 135, 135, 137, 137, 138], "frequencies_at_zone_boundary_cm-1": {"M": [35, 35, 35, 42, 42, 51, 54, 55, 60, 60, 61, 62, 65, 66, 66, 69, 70, 71, 71, 71, 75, 78, 78, 79, 80, 85, 86, 88, 91, 93, 97, 98, 99, 100, 100, 101, 114, 114, 117, 117, 120, 120, 134, 135, 137, 138, 138, 139], "L": [42, 42, 45, 45, 48, 48, 54, 54, 56, 56, 59, 59, 59, 59, 68, 68, 71, 71, 74, 74, 76, 76, 81, 81, 84, 84, 86, 86, 92, 92, 94, 94, 99, 99, 102, 102, 115, 115, 119, 119, 120, 120, 135, 135, 138, 138, 139, 139], "A": [44, 44, 44, 44, 51, 51, 53, 53, 53, 53, 60, 60, 60, 60, 68, 68, 71, 71, 71, 71, 71, 71, 79, 79, 87, 87, 87, 87, 89, 89, 93, 93, 102, 102, 102, 102, 119, 119, 121, 121, 121, 121, 136, 136, 136, 136, 139, 139]}, "dispersion_cm-1": {"(ζ, 0, 0)": {"ζ = 0": [0, 0, 0, 41, 41, 54, 54, 55, 55, 59, 59, 61, 66, 66, 67, 68, 70, 75, 75, 75, 75, 76, 77, 78, 84, 87, 87, 89, 92, 92, 94, 94, 100, 100, 100, 100, 115, 117, 117, 120, 121, 121, 134, 135, 135, 137, 137, 138], "ζ = 1/4*": [20, 21, 37, 40, 46, 49, 50, 54, 56, 59, 62, 63, 63, 64, 67, 68, 70, 72, 74, 76, 77, 77, 78, 79, 85, 85, 86, 87, 91, 93, 95, 97, 99, 100, 100, 103, 113, 115, 116, 117, 121, 122, 134, 135, 136, 138, 138, 138], "ζ = 1/2": [35, 35, 35, 42, 42, 51, 54, 55, 60, 60, 61, 62, 65, 66, 66, 69, 70, 71, 71, 71, 75, 78, 78, 79, 80, 85, 86, 88, 91, 93, 97, 98, 99, 100, 100, 101, 114, 114, 117, 117, 120, 120, 134, 135, 137, 138, 138, 139]}, "(ζ, ζ, 0)": {"ζ = 0": [0, 0, 0, 41, 41, 54, 54, 55, 55, 59, 59, 61, 66, 66, 67, 68, 70, 75, 75, 75, 75, 76, 77, 78, 84, 87, 87, 89, 92, 92, 94, 94, 100, 100, 100, 100, 115, 117, 117, 120, 121, 121, 134, 135, 135, 137, 137, 138], "ζ = 1/3*": [35, 41, 41, 43, 43, 44, 50, 57, 57, 60, 60, 64, 64, 65, 65, 67, 72, 72, 74, 75, 76, 76, 79, 82, 84, 84, 84, 87, 91, 91, 93, 97, 97, 99, 99, 101, 115, 115, 118, 118, 119, 119, 133, 136, 137, 137, 139, 139], "ζ = 1/2": [35, 35, 35, 42, 42, 51, 54, 55, 60, 60, 61, 62, 65, 66, 66, 69, 70, 71, 71, 71, 75, 78, 78, 79, 80, 85, 86, 88, 91, 93, 97, 98, 99, 100, 100, 101, 114, 114, 117, 117, 120, 120, 134, 135, 137, 138, 138, 139]}, "(0, 0, ζ)": {"ζ = 0": [0, 0, 0, 41, 41, 54, 54, 55, 55, 59, 59, 61, 66, 66, 67, 68, 70, 75, 75, 75, 75, 76, 77, 78, 84, 87, 87, 89, 92, 92, 94, 94, 100, 100, 100, 100, 115, 117, 117, 120, 121, 121, 134, 135, 135, 137, 137, 138], "ζ = 1/4*": [24, 24, 36, 45, 45, 54, 54, 56, 56, 57, 57, 58, 60, 66, 66, 68, 72, 72, 74, 74, 75, 76, 76, 79, 86, 86, 86, 89, 90, 90, 92, 94, 101, 101, 102, 102, 116, 118, 118, 120, 122, 122, 136, 136, 136, 137, 137, 139], "ζ = 1/2": [44, 44, 44, 44, 51, 51, 53, 53, 53, 53, 60, 60, 60, 60, 68, 68, 71, 71, 71, 71, 71, 71, 79, 79, 87, 87, 87, 87, 89, 89, 93, 93, 102, 102, 102, 102, 119, 119, 121, 121, 121, 121, 136, 136, 136, 136, 139, 139]}}, "density_of_states": {"bin_width_cm-1": 10, "percent_of_modes": [0, 0, 1, 3, 8, 11, 12, 14, 10, 11, 5, 10, 3, 12]}, "mean_frequency_cm-1": 85, "mean_frequency_by_element_cm-1": {"La": 79, "Sn": 95}, "debye_temperature_of_the_mean_frequency_K": 164, "widest_gap_cm-1": 11, "branch_groups": [{"branches": 36, "range_cm-1": [0, 103], "kinetic_energy_percent": {"La": 70, "Sn": 30}}, {"branches": 6, "range_cm-1": [113, 122], "kinetic_energy_percent": {"Sn": 79, "La": 21}}, {"branches": 6, "range_cm-1": [133, 139], "kinetic_energy_percent": {"La": 56, "Sn": 44}}], "zero_point_energy_meV_per_atom": 15.9, "vibrational_free_energy_meV_per_atom": {"50 K": 14, "100 K": 5, "200 K": -28, "298 K": -73, "600 K": -256, "1000 K": -559}, "vibrational_entropy_J_per_K_mol_atoms": {"50 K": 9.9, "100 K": 23.2, "200 K": 39.2, "298 K": 48.9, "600 K": 66.2, "1000 K": 79.0}, "isochoric_heat_capacity_J_per_K_mol_atoms": {"50 K": 15.5, "100 K": 21.8, "200 K": 24.1, "298 K": 24.6, "600 K": 24.8, "1000 K": 24.9}, "isochoric_specific_heat_at_298_K_J_per_g_K": 0.187, "mean_on_site_force_constant_N_per_m": {"La": 58, "Sn": 69}, "rms_displacement_along_one_axis_at_298_K_Å": {"La": 0.113, "Sn": 0.104}, "rms_displacement_along_one_axis_at_0_K_Å": {"La": 0.042, "Sn": 0.041}, "rms_displacement_by_axis_at_298_K_Å": {"La": {"c": 0.12, "perpendicular to c": 0.109}, "Sn": {"c": 0.116, "perpendicular to c": 0.098}}}, "structure": {"cell": {"a": 9.624, "c": 6.936}, "sites": [["La", "4d", "1/3", "2/3", 0], ["La", "6g", 0.2619, 0, 0.25], ["Sn", "6g", 0.6167, 0, 0.25]], "relaxed_in": "r²SCAN", "starting_structure": "a calculated one from the Materials Project"}, "ground_state": {"method": "r²SCAN", "program": "dft", "energy_above_hull_meV_per_atom": 0, "magnetic_order": "ferromagnetic"}, "notes_on_the_results": {"notes": ["Those differ slightly, which adds to the error of any difference between the runs, and can by itself fail a check.", "The zone's boundary is listed only where a wave doubles the cell. The softest mode there has 69% of its kinetic energy on La and 31% on Sn, and moves the atoms mostly perpendicular to c.", "The forces are those of its calculated ferromagnetic order at 0 K."]}, "run_times": {"this_property": ["r²SCAN single point, 7 runs (16 atoms, 288 k-points, spin-polarised): 58 s to 7.8 min each on 16 vCPUs (AMD EPYC), summing to 40 min.", "r²SCAN single point, 18 runs (32 atoms, 144 k-points, spin-polarised): 77 min to 1.7 h each on 16 vCPUs (AMD EPYC), summing to 28 h.", "phonopy, phonon spectrum and thermal properties from given force constants (16 atoms): 2 s on 4 vCPUs (AMD EPYC).", "phonopy, phonon density of states from given force constants (16 atoms): 2 s on 4 vCPUs (AMD EPYC).", "phonopy, phonon dispersion from given force constants (16 atoms): 1 s on 4 vCPUs (AMD EPYC).", "Together these used 456 vCPU-hours."]}}